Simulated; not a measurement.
{"formula": "Ca3Co4P4", "space_group": "I-43m", "property": "electric field gradients and quadrupole couplings", "method": {"name": "r²SCAN", "program": "dft", "known_error": "In our tests on 74 crystals, none a known magnet or with a U, 83 quadrupole couplings lay typically 10% from the measured ones, but small ones can be far off, and in four salts with nearly degenerate d orbitals Fe's Mössbauer splittings were mostly 1.6 to 3 times too large."}, "notes": ["The gradients are for atoms at rest. Vzz is the tensor's principal value of largest size. A coupling is the size of eQVzz/h, for the isotope's tabulated quadrupole moment Q (Stone, IAEA, INDC(NDS)-0833, 2021).", "The gradients are those of the magnetic state, whose order, uneven filling of the orbitals or slight distortion can give a site a gradient or an asymmetry that the structure's symmetry forbids. Where it makes a site's atoms differ, the largest is given. An NQR line leaves out the hyperfine field of that order, which would split it.", "The remaining notes are on the crystal's structure and ground state.", "r²SCAN puts the magnetic metals Cr, Fe and Co too low in energy beside many of their compounds, so one that has been made can seem unstable, most of all where that element is among its competing phases.", "r²SCAN can give a metal moments that are too large, or that the real one lacks, and can choose the wrong order."], "caution": "Some of these results are doubtful; see the notes after them.", "values": {"sites": {"Ca": {"Vzz_1e21_V_per_m2": -6.88, "asymmetry": 0.0, "isotope": "43Ca", "quadrupole_coupling_size_MHz": 6.79, "highest_NQR_line_MHz": 1.45}, "Co": {"Vzz_1e21_V_per_m2": -0.05, "asymmetry": 0.0, "Vzz_axis": "along ⟨111⟩ (towards a neighbouring P)", "isotope": "59Co", "quadrupole_coupling_size_MHz": 0.506, "highest_NQR_line_MHz": 0.108}, "P": {"Vzz_1e21_V_per_m2": -3.67, "asymmetry": 0.0}}}, "structure": {"cell": {"a": 6.967}, "sites": [["Ca", "6b", 0, 0.5, 0.5], ["Co", "8c", 0.1343, 0.1343, 0.1343], ["P", "8c", 0.315, 0.315, 0.315]], "relaxed_in": "r²SCAN", "starting_structure": "a calculated one from the Alexandria database"}, "ground_state": {"method": "r²SCAN", "program": "dft", "energy_above_hull_meV_per_atom": 42, "magnetic_order": "ferromagnetic", "kind_of_order_is_decided_in_this_method": false}, "notes_on_the_results": {"notes": ["At Co, a coarser mesh of k-points changes the gradient by 15%.", "Among the atoms of Co, Vzz lies along 4 different directions.", "By Löwdin's projections, Co's d orbitals hold 7.98 electrons, and dxy + dx²−y² − (dxz + dyz)/2 − dz² is +0.05, with z along the axis of Vzz. These counts move charge from anions to cations, so they compare only between sites with like neighbours, and to about 0.03 electron. A positive imbalance makes Vzz more positive, but uneven p orbitals, which aren't counted, often outweigh it.", "At Ca and P, a coarser mesh of k-points may change the gradient by up to a quarter, or by 0.04 × 10²¹ V/m² where it is small.", "The remaining notes are on the crystal's structure and ground state.", "The magnetic order is undecided, since the lowest states are too close to rank with confidence."]}, "run_times": {"this_property": ["r²SCAN single point with electric field gradients (11 atoms, 11×11×11 k-mesh, spin-polarised): 35 s on 16 vCPUs (AMD EPYC).", "r²SCAN single point with electric field gradients (11 atoms, 8×8×8 k-mesh, spin-polarised): 46 s on 4 vCPUs (AMD EPYC).", "r²SCAN single point (11 atoms, 8×8×8 k-mesh, spin-polarised): 62 s on 4 vCPUs (AMD EPYC).", "Together these used 17 vCPU-minutes."]}}